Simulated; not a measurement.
{"formula": "AgAuTe4", "space_group": "P2/c", "property": "the elastic constants, and the bulk, shear and Young's moduli", "method": {"name": "small strains, starting from the crystal as relaxed in r²SCAN", "program": "VASP 6.6.1", "run_in": "r²SCAN", "as_run": ["VASP strained the relaxed crystal, in r²SCAN."], "by_quantity": ["bulk modulus: r²SCAN, Hill's mean"], "in_general": "The cell is strained slightly along each independent direction, its atoms are relaxed, and the elastic constants are read from the stresses, in the ground state's own method and magnetic order. The moduli are Hill's means for a dense polycrystal at 0 K. They say how a perfect crystal gives at first, and nothing of when it yields or breaks. Our DFT code, VASP or ABINIT gives the forces and stresses, and our own scripts fit the constants to them. Outside our DFT code they also relax the atoms, and they correct VASP's stress for its cutoff."}, "notes": ["VASP strained the relaxed crystal, in r²SCAN."], "structure": {"cell": {"a": 9.005, "b": 4.605, "c": 10.259, "beta": 123.94}, "sites": [["Ag", "2e", 0, 0.0197, 0.25], ["Au", "2b", 0.5, 0.5, 0], ["Te", "4g", 0.2063, 0.4608, 0.2067], ["Te", "4g", 0.3057, 0.1091, 0.043]], "relaxed_in": "r²SCAN", "starting_structure": "a measured one from the Crystallography Open Database"}, "values": {"bulk_modulus_in_GPa": 31, "shear_modulus_in_GPa": 18, "Young's_modulus_in_GPa": 46}, "notes_on_the_results": {"notes": ["Elastic constants in GPa (atoms relaxed under strains of about 2%, x along a and y in the plane of a and b): C₁₁ = 59.0, C₁₂ = 22.6, C₁₃ = 21.9, C₂₂ = 36.2, C₂₃ = 17.1, C₃₃ = 75.3, C₄₄ = 15.0, C₅₅ = 24.7, C₆₆ = 23.0, C₁₅ = −3.9, C₂₅ = −5.2, C₃₅ = 5.3, C₄₆ = −4.9.", "A polycrystal, by Hill's mean: bulk modulus 31.0 GPa, shear modulus 18.3 GPa, Young's modulus 45.9 GPa, Poisson's ratio 0.25."]}, "run_times": {"this_calculation": ["The learned potential PET-OMat, finite-difference Hessian to precondition DFT's relaxation, 8 runs (12 atoms): 9 to 12 s each on 4 vCPUs (AMD EPYC), summing to 79 s.", "VASP, r²SCAN relaxation in a fixed cell for the elastic constants, 8 runs (12 atoms, 637 k-points): from 29 min to 2.7 h (both of those: 4 steps) on 32 vCPUs, summing to 11 h.", "Together these used 367 vCPU-hours."]}}